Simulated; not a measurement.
{"formula": "La5Sn3Cl", "space_group": "P6_3/mcm", "property": "plasma frequency and Fermi velocity", "method": {"name": "r²SCAN", "program": "The DFT code and BoltzTraP2 26.3.1", "known_error": "In our tests on 28 metals, its plasma frequencies missed the measured ones by 13% in the median and were mostly too high, most of all in the magnets Fe and FeSn, at 1.7 and 2.6 times the measured."}, "notes": ["BoltzTraP2 interpolated the bands from 560 irreducible k-points. The sums over the Fermi surface are at 300 K, without spin–orbit coupling. The plasma frequency is Drude's, unscreened. All electrons are taken to have one mean free path λ, which isn't calculated. Correlations that make electrons heavier are left out.", "These are the figures of the magnetic order that is given, and can change much with that order.", "The remaining notes are on the crystal's structure and ground state.", "r²SCAN can give a metal moments that are too large, or that the real one lacks, and can choose the wrong order."], "values": {"plasma_frequency_eV": 1.45, "rms_fermi_velocity_1e5_m_per_s": 2.45, "resistivity_times_mean_free_path_1e-16_ohm_m2": 60.8, "lowest_plasma_frequency_eV": 1.07, "highest_plasma_frequency_eV": 2.01, "resistivity_times_mean_free_path_along_best_axis_1e-16_ohm_m2": 32.1, "resistivity_times_mean_free_path_along_worst_axis_1e-16_ohm_m2": 110, "spin_polarisation_of_current_percent": 93}, "structure": {"cell": {"a": 9.655, "c": 6.976}, "sites": [["La", "4d", "1/3", "2/3", 0], ["La", "6g", 0.2635, 0, 0.25], ["Sn", "6g", 0.6128, 0, 0.25], ["Cl", "2b", 0, 0, 0]], "relaxed_in": "r²SCAN", "starting_structure": "a measured one from the Crystallography Open Database"}, "ground_state": {"method": "r²SCAN", "program": "dft", "energy_above_hull_meV_per_atom": 0, "magnetic_order": "ferromagnetic"}, "notes_on_the_results": {"notes": ["The plasma frequency is 1.07 eV in the ab plane and 2.01 along c, with a root mean square of 1.45.", "The resistivity times λ is 110 × 10⁻¹⁶ Ω m² in the ab plane and 32.1 along c, with a harmonic mean of 60.8.", "The mean plasma frequency is 1.43 eV for the majority spin and 0.28 eV for the minority spin, which add in squares. In these sums the two spins have 0.41 and 0.01 states per eV and atom, with root-mean-square velocities of 2.44 and 2.59 × 10⁵ m/s. With one relaxation time, the current's spin polarisation is 93%, in favour of the majority spin."]}, "run_times": {"this_property": ["r²SCAN single point with band energies, 9 runs (18 atoms, 175 k-points, spin-polarised): from 35 s (bands at 20 k-points) to 3.3 min (bands at 560 k-points) on 16 vCPUs (AMD EPYC), summing to 18 min.", "BoltzTraP2, band interpolation and Boltzmann transport, 5 runs (18 atoms, 17 bands): from 3 s (20 irreducible k-points) to 14 s (560 irreducible k-points) on 4 vCPUs (AMD EPYC), summing to 28 s.", "Together these used 4.9 vCPU-hours."]}}